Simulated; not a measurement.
{"formula": "KMn5Se8", "space_group": "C2/m", "property": "orbital make-up of the electronic states", "method": {"name": "r²SCAN, with Löwdin's projections of the states", "program": "our DFT code", "known_error": "In our tests on 61 crystals, our DFT code and VASP agreed within 0.05 eV on a centre and 1 point on a share nine times in ten, but another choice of orbitals often changes a share by 10 to 60% of itself, and typically moves a centre by 0.1 eV, or by 0.3 for an early metal's d and 0.7 for a metal's p."}, "notes": ["Our DFT code projects the states on free atoms' orbitals, made orthogonal by Löwdin's method, and our own script averages over energy, so counts and shares are approximate.", "A shell's centre is the mean energy of the middle 80% of its filled states, over all its element's atoms, and its marks are the means around their 10% and 90% points. Its count includes its share of the bonds, so a formally empty shell has one too.", "Energies are from the Fermi level, and states are counted down to −12 eV, or −17 for K 3p and Se 4p. A shell may have gaps between its marks, so its centre is a mean and needn't be a level. Weight in a distant band can pull a mark far out, and the centre too.", "Densities of states are of both spins, and are converged to about 5%, except beside narrow peaks and in dips. Those at the Fermi level are averaged over about 0.1 eV, so beside a steep edge they take in its tail.", "The empty d shell of K isn't projected on, though those of Ca, Sr and Ba are. So the other atoms' figures take in part of that weight, and can read up to about a fifth higher than they would beside one of those three.", "The rest of the states lies in shells that aren't named, such as most elements' outer s, or in no orbital, as between the atoms. Most metals' empty p shells aren't projected on, so their neighbours' counts and shares take in part of that weight.", "These states are calculated without spin–orbit coupling, which would split Se 4p.", "The remaining notes are on the crystal's structure and ground state.", "Without a U, r²SCAN can turn an insulating sulfide or selenide with moments into a metal, as r²SCAN did GaV₄S₈ in our tests, though most such metals had no gap in HSE06 either.", "r²SCAN can give a metal moments that are too large, or that the real one lacks, and can choose the wrong order.", "r²SCAN's large moments on Mn made several metals' volumes over 5% too large in our tests."], "values": {"filled_shells": {"K 3p": {"electrons_per_atom": 6.0, "centre_eV": -14.48, "lower_mark_eV": -14.6, "upper_mark_eV": -14.4}, "Mn 3d": {"electrons_per_atom": 5.3, "centre_eV": -3.61, "lower_mark_eV": -4.8, "upper_mark_eV": -1.9}, "Se 4p": {"electrons_per_atom": 4.8, "centre_eV": -3.15, "lower_mark_eV": -5.3, "upper_mark_eV": -1.0}}, "states_at_the_fermi_level_per_eV_per_atom": 0.43, "mean_states_per_eV_per_atom_in_ranges_from_the_fermi_level": {"−1.5 to 0 eV": 0.38, "−0.3 to 0 eV": 0.38, "0 to 0.3 eV": 0.38, "0 to 1.5 eV": 0.45}, "shares_at_the_fermi_level_percent": {"Se 4p": 71, "Mn 3d": 25, "the rest": 5}, "states_at_the_fermi_level_per_eV_per_atom_of_its_element": {"Mn 3d": 0.3, "Se 4p": 0.53}}, "structure": {"cell": {"a": 19.059, "b": 3.755, "c": 9.045, "beta": 104.51}, "sites": [["K", "2a", 0, 0, 0], ["Mn", "2d", 0, 0.5, 0.5], ["Mn", "4i", 0.1567, 0, 0.4721], ["Mn", "4i", 0.205, 0, 0.8403], ["Se", "4i", 0.0731, 0, 0.6573], ["Se", "4i", 0.2631, 0, 0.3443], ["Se", "4i", 0.3336, 0, 0.0075], ["Se", "4i", 0.4183, 0, 0.6813]], "relaxed_in": "r²SCAN", "starting_structure": "a calculated one from the Alexandria database"}, "ground_state": {"method": "r²SCAN", "program": "our DFT code", "energy_above_hull_meV_per_atom": 16, "magnetic_order": "ferromagnetic"}, "notes_on_the_results": {"notes": ["Within 1.5 eV of the Fermi level the density of states, per eV and atom and averaged over about 0.1 eV, is highest (0.82) at the upper end of that range. Within 1.5 eV of the Fermi level it is lowest (0.30) at −0.35 eV."]}, "run_times": {"this_property": ["Our DFT code, r²SCAN single point with density of states (14 atoms, 400 k-points, 2,592-point k-mesh for the density of states, spin-polarised): 12 min on 16 vCPUs (Intel Xeon)."]}}